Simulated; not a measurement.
{"material": "amorphous Nb₅₃Ba₂₇Si₂₀ oxide", "nominal_atomic_percent": {"Ba": 9.02, "Nb": 17.7, "O": 66.61, "Si": 6.68}, "how_its_cells_were_made": "The learned potential PET-MAD-S 1.6 cooled 6 melts of about 102 atoms (starting temperature 3700 to 4200 K) at 81 to 92 K/ps, with its pressure corrected to DFT's, to 45% of their starting temperature, and then to 300 K in a few ps. VASP, in r²SCAN+rVV10 without spin, then relaxed each glass's atoms and volume at 0 K. Springs kept the hot anions from pairing. So fast a quench leaves more disorder than a real glass has, and the composition may really crystallise or unmix.", "cell": "Number 5 of 6. One cell's values scatter about the glass's.", "atoms_in_the_cell": {"Ba": 9, "Nb": 18, "O": 68, "Si": 7}, "structure": {"method": "A learned potential's quench, last relaxed in r²SCAN+rVV10 by our DFT code.", "cubic_cell_side_angstrom": 11.519, "positions_angstrom": {"Ba": [[1.99, 6.91, 6.93], [4.9, 8.97, 0.68], [7.41, 6.17, 2.13], [1.16, 10.98, 7.43], [11.23, 1.21, 3.28], [3.71, 11.04, 4.09], [7.31, 1.32, 0.49], [11.04, 1.84, 10.01], [6.95, 2.06, 7.51]], "Nb": [[1.2, 10.24, 0.42], [8.16, 10.58, 3.1], [10.48, 4.38, 1.4], [3.99, 4.92, 0.29], [4.48, 7.23, 4.32], [3.27, 3.76, 8.96], [6.81, 10.26, 8.81], [9.76, 9.8, 10.15], [5.76, 6.52, 9.23], [5.15, 3.15, 3.3], [3.41, 2.7, 5.94], [6.96, 6.02, 5.99], [1.68, 4.75, 4.0], [10.56, 8.21, 1.83], [2.89, 1.48, 1.02], [8.54, 3.66, 4.69], [1.4, 6.62, 11.06], [0.27, 3.56, 6.62]], "O": [[6.05, 10.77, 10.65], [2.83, 3.31, 0.79], [0.33, 6.97, 9.38], [1.07, 10.67, 4.72], [7.0, 5.18, 9.86], [6.95, 6.83, 7.73], [9.99, 10.49, 4.27], [8.58, 8.71, 6.23], [2.22, 2.4, 9.36], [0.0, 8.46, 3.46], [2.9, 1.02, 6.17], [8.78, 0.62, 2.44], [1.38, 0.76, 0.16], [2.67, 6.13, 0.93], [10.23, 9.54, 8.22], [4.99, 1.75, 2.16], [5.06, 8.45, 9.32], [4.62, 3.79, 10.34], [3.46, 10.47, 10.0], [11.4, 10.42, 1.62], [10.12, 6.96, 7.45], [10.18, 3.72, 5.72], [0.24, 10.31, 10.22], [2.86, 10.48, 1.29], [4.98, 4.6, 1.85], [2.46, 5.23, 10.05], [8.86, 8.88, 2.4], [6.66, 10.53, 2.05], [5.27, 0.29, 8.6], [5.13, 6.4, 11.16], [7.94, 9.01, 9.65], [4.46, 3.0, 7.55], [9.89, 8.54, 11.48], [10.09, 6.47, 1.98], [5.19, 7.56, 2.7], [2.68, 8.09, 10.42], [7.44, 4.24, 6.35], [8.27, 1.96, 5.03], [8.72, 4.62, 0.37], [8.07, 11.42, 8.38], [0.64, 4.47, 2.53], [2.77, 9.04, 7.9], [6.9, 3.73, 3.43], [9.5, 5.58, 9.62], [4.35, 1.13, 11.17], [0.07, 5.4, 0.07], [5.24, 5.65, 5.29], [9.28, 11.37, 10.85], [8.54, 3.0, 9.79], [3.7, 8.64, 5.09], [6.39, 7.9, 5.15], [3.47, 3.8, 4.14], [2.38, 1.32, 2.75], [1.38, 2.97, 5.04], [7.13, 10.45, 4.78], [0.8, 8.16, 0.7], [2.81, 6.3, 4.0], [0.06, 1.94, 7.38], [11.42, 4.75, 8.1], [0.63, 5.41, 5.33], [4.42, 5.79, 8.33], [9.54, 3.87, 3.01], [6.24, 9.65, 7.09], [10.77, 2.71, 0.86], [5.09, 2.17, 5.0], [2.31, 4.08, 7.09], [8.21, 5.93, 4.63], [11.26, 8.84, 6.01]], "Si": [[8.43, 4.52, 10.25], [4.7, 0.03, 10.08], [3.46, 8.96, 9.3], [7.1, 9.21, 5.8], [9.99, 8.52, 7.0], [10.69, 6.07, 8.69], [11.35, 9.67, 4.56]]}}, "density": {"method": "The volume that VASP's r²SCAN+rVV10 gave after the learned potential's quench.", "known_error": "It was 4% from the measured density (root mean square) in 45 oxide glasses and dense films.", "g_per_cm3": 4.56}, "thermal_conductivity": {"method": "Calculated by the harmonic theory of Allen and Feldman, in r²SCAN+rVV10 without spin, by our plane-wave PAW DFT code. That relaxed the cell's atoms again at its volume, to 0.003 eV/Å, and found its force constants by perturbation theory, at 500 eV and Γ. They were interpolated to 4×4×4 wavevectors, with the long-ranged forces of the Born charges. A mode's diffusivity sums its couplings to the others by the heat flux, and we gave that sum's delta function a Gaussian's standard deviation of 1 meV, which is four spacings of the lower half of the modes. The modes have Bose–Einstein statistics, and the structure is frozen at every temperature. Anharmonicity, the long free paths of sound waves, any electrons' heat and a film's interfaces are left out.", "known_error": "It usually reads low, and it failed its check on films. For about 55 bulk oxide glasses at room temperature, it gave a median 0.8 of the measured value, and 0.65 to 1.1 for eight in ten. About a quarter of those were measured as diffusivities, which we multiplied by our own heat capacities. For 19 oxide and nitride films the median was 0.8 too, but that range was 0.5 to 1.6, and it predicted the changes between one laboratory's films no better than assuming none. In–Zn and In–Ga–Zn oxides read 0.45 to 0.75, and no oxide of Hf or Zr could be checked. Other temperatures are nearly unchecked, and the cold values can be much lower still, as Si₃N₄'s was at 100 K.", "cautions": ["Some of these results are doubtful; see the notes after them."], "at_300_k_w_per_m_k": 0.627, "along_x_y_and_z_at_300_k_w_per_m_k": [0.665, 0.531, 0.683], "by_temperature_w_per_m_k": {"100 K": 0.357, "150 K": 0.464, "200 K": 0.537, "250 K": 0.589, "300 K": 0.627, "400 K": 0.676, "500 K": 0.705, "600 K": 0.723}, "notes_on_the_results": {"cautions": ["In this cell, some interpolated modes away from Γ are imaginary, and are left out."]}}, "dielectric_response": {"method": "Perturbation theory in r²SCAN+rVV10 by our DFT code, on a shifted 2×2×2 mesh, with the ions' part from the harmonic modes at Γ. One soft mode can dominate that part in a cell.", "known_error": "These weren't themselves checked against measurements. In 356 oxide cells both constants were a median 2% above those of a method in VASP, whose static constant erred by about 25% against measured oxides. That one was 1.6 to 1.8 times too high for five of nine films with much La or Zr, and only 0.4 to 0.6 of the four highest measured constants, those of Nb₂O₅, SrTa₂O₆, LaLuO₃ and a bismuth borate.", "electronic_dielectric_constant": 3.71, "static_dielectric_constant": 22.5, "mean_born_charges_e": {"Ba": 2.88, "Nb": 5.49, "O": -2.2, "Si": 3.58}}, "run_times": ["r²SCAN+rVV10 relaxation, perturbation theory with a field and Allen–Feldman sums in our DFT code (102 atoms): 610 s on 16 vCPUs (AMD EPYC)."]}